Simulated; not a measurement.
{"formula": "PuClF", "space_group": "P-6m2", "property": "magnetic ground state among collinear orders", "method": {"name": "r²SCAN", "program": "dft", "known_error": "On compounds of Ce, Yb and the actinides in our tests, it told rightly whether a magnet has a net moment or is an antiferromagnet in 29 of 41, and gave moments to 30 of 43 that have no magnetic order."}, "notes": ["The moments are spins alone, and a site's is that within a sphere whose radius is about 0.4 of its atom's shortest bond.", "The values with spin–orbit coupling rest on a further run, with no atom moved and the spins started along c. All the others leave it out. A small change in an actinide's spin doesn't show that the coupling matters little.", "A partly filled 5f shell has several states in r²SCAN, and a calculation can end in one that is up to 0.1 eV per atom above the lowest, with another gap and another ranking of the magnetic orders.", "The moments on plutonium are the spins alone, without the orbital moment, which opposes the spin and is usually as large or larger. The real moments on plutonium, and their order, may be quite different, or they may vanish. With five 5f electrons plutonium's real moment is about 1 μB at most, and with six it is zero, so a larger spin here doesn't mean a larger real moment.", "r²SCAN puts the filled 5f levels of plutonium too high and the empty ones too low, so the real gap may be much wider than r²SCAN's, as it was by 1.5 to 2 eV in our tests of three dioxides.", "The ground state's two gaps alone don't show whether spin–orbit coupling has inverted the bands.", "With spin–orbit coupling a gap in r²SCAN is usually too narrow, unless the bands are inverted, so it needn't be nearer the real one than the gap without."], "caution": "Some of these results are doubtful; see the notes after them.", "structure": {"cell": {"a": 4.251, "c": 3.654}, "sites": [["Pu", "1a", 0, 0, 0], ["Cl", "1d", "1/3", "2/3", 0.5], ["F", "1e", "2/3", "1/3", 0]], "relaxed_in": "r²SCAN", "starting_structure": "a calculated one from the Alexandria database"}, "values": {"magnetic_order": "antiferromagnetic", "kind_of_order_is_decided_in_this_method": true, "net_moment_μB_per_formula_unit": 0.0, "site_moments_μB": {"Pu": [4.96, -4.96]}, "with_spin_orbit": {"sizes_of_spin_moments_μB": {"Pu": 4.77}}, "without_it_on_the_same_k_points": {"sizes_of_spin_moments_μB": {"Pu": 4.96}}, "list_of_orders": [{"order": "the ground state's order (spins opposed in none of the Pu–Pu pairs at 3.65 Å, 2/3 at 4.26 Å, 2/3 at 5.61 Å and 1/3 at 7.38 Å)", "energy_meV_per_magnetic_atom": -15.2}, {"order": "spins opposed in none of the Pu–Pu pairs at 3.65 Å, 2/3 at 4.26 Å, 2/3 at 5.61 Å and 2/3 at 7.38 Å", "energy_meV_per_magnetic_atom": -14.8}, {"order": "spins opposed in none of the Pu–Pu pairs at 3.65 Å, 1/3 at 4.26 Å, 1/3 at 5.61 Å and 2/3 at 7.38 Å", "energy_meV_per_magnetic_atom": -7.6}, {"order": "parallel spins", "energy_meV_per_magnetic_atom": 0}, {"order": "spins opposed in all of the Pu–Pu pairs at 3.65 Å, none at 4.26 Å, all at 5.61 Å and none at 7.38 Å", "energy_meV_per_magnetic_atom": 257}]}, "ground_state": {"method": "r²SCAN", "program": "dft", "energy_above_hull_meV_per_atom": 26}, "notes_on_the_results": {"notes": ["By their coarse meshes of k-points, the list's energies can be several meV off.", "Spins are parallel out to 3.65 Å, and opposed in 2/3 of the Pu–Pu pairs at 4.25 Å and in 2/3 at 5.61 Å. The spins form (110) layers 2.1 Å apart, two up and two down.", "This is the lowest state found from eight collinear starts. The list's distances and energies, per Pu, are from rougher runs with fewer k-points, on the structure relaxed from parallel spins. With the two compared states relaxed and with the full k-points, this state lies 15.9 meV per Pu below parallel spins. The list leaves out further states, from +148 up. In the list, the state at +257 is a metal."]}}